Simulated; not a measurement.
{"fragment": "TiF4", "formula": "TiF4", "face": "C54-TiSi₂(111)", "about": "Part of a network of reactions for the thermal atomic layer deposition of TiSi2 on itself. The slab was cut from the crystal at rev-vdW-DF2's lattice (a = 4.805, b = 8.267, c = 8.541 Å), and is 6.9 Å thick, with its lowest 42% of atoms held and Si outermost. In rev-vdW-DF2 it had the lowest surface energy of 26 endings of 9 low-index faces that aren't polar, each in its smallest cell, at chemical potentials midway between those of the film's equilibria with its two neighbouring solids. In rev-vdW-DF2's tests of this slab with Cl, CO and an adatom, a finer k-mesh than the energies' moved an energy of adsorption by up to 0.01 eV (1.1%), a wider cell (where the site was the same) by 0.006 eV (0.5%), and more held layers by 0.04 eV (3.5%), where the percentages are of those energies' mean size. The film is taken to be this form of the crystal, though it may grow in another, or be amorphous.", "method": "Plane-wave PAW DFT. rev-vdW-DF2 made the structures and vibrations, from starts that learned potentials proposed, and r²SCAN+rVV10, optB88-vdW and RPBE are single points on those structures. optB88-vdW is close kin to rev-vdW-DF2, so their agreement shows little, and RPBE has no dispersion, so it binds large fragments too weakly. A star marks what is adsorbed. Each fragment is alone in its cell on a clean face, where a film that grows is crowded and rough. Energies are electronic, with no zero-point energy unless they say so. The slab is Ti24Si48, with its lowest 30 atoms held, in a cell of 1.36 nm² by 25 Å, with a dipole correction. Its k-mesh is 2×2 shifted for structures and 3×3 for energies, which are extrapolated from a Gaussian smearing of 0.2 eV. Each energy had a search for lower electronic states. rev-vdW-DF2's also tested for a magnet, and the other methods have spin only where it found one. Free molecules and solids were relaxed in rev-vdW-DF2 too, in cells and meshes of their own, and each method has one cutoff for them and the slab. Atoms count as bonded within 1.22 times the sum of their covalent radii plus 0.1 Å, and hollows of different stacking aren't told apart. Wavenumbers are with the slab held still, so by the reduced mass the stretch of a bond to one of its atoms is too low, by up to about half where that atom is much the lighter.", "search": "The learned potential PET-MAD relaxed 112 starts, which were made by bringing the free molecule down onto the face, so a form that lies behind a barrier isn't among them. It then tried 96 changes to the lowest. Another learned potential relaxed 144 more starts. DFT relaxed 5 of the proposed structures. Its metal stayed off the slab. ", "known_errors": ["Against 9 binding energies of H, O and small molecules on Ru, Rh and Ir, derived from measurements, the mean absolute error was 0.33 eV (29% of the mean size) in rev-vdW-DF2, 0.49 (43%) in r²SCAN+rVV10, 0.33 (29%) in optB88-vdW and 0.29 (25%) in RPBE. In rev-vdW-DF2, all of them were too strong. RPBE's error is mostly that of NH₃ and two alkanes, which it binds too weakly or not at all. In rev-vdW-DF2, 7 differences between them of over 0.2 eV (0.61 on average) were 25% off, and 100% had the right sign. So rev-vdW-DF2 missed our pass mark (0.2 eV and 25%, with differences under 50% off and 85% right in sign). Trends between faces are barely tested. No measured case had a halogen, a precursor or a large ligand, or was on Mo or a compound.", "In all 26 whole reactions that were checked against tabulated enthalpies (of metal halides, carbonyls and RuO₄), all four methods put the way from the gaseous precursor to the film too far uphill, by a mean 1.6 to 1.9 eV a molecule (47% to 57% of the mean size). Their spread doesn't show this error, and how it's shared among the steps is unknown.", "A random 75 early fragments were searched again, about three times as hard and from another seed. In rev-vdW-DF2 that found a state over 0.1 eV lower (3% of a mean formation energy) in 6 of them, by at most 0.8 eV. The larger ones among them had had about 50 to 65 starts on PET-MAD, where later ones have 112."], "adsorption_energy_eV": {"reaction": "TiF4(g) → TiF4*", "rev-vdW-DF2": -0.22, "r²SCAN+rVV10": -0.28, "optB88-vdW": -0.31, "RPBE": 0.09, "range": "0.40 eV, 178% of their mean size (0.09 eV without RPBE)", "signs": "differ, but only by RPBE's"}, "formation_energy_eV": {"reaction": "Ti(solid) + 4 HF(g) → TiF4* + 2 H2(g)", "rev-vdW-DF2": -5.93, "r²SCAN+rVV10": -6.23, "optB88-vdW": -6.29, "RPBE": -5.59, "range": "0.70 eV, 12% of their mean size (0.36 eV without RPBE)", "signs": "agree"}, "desorption": {"about": "Whole, by detailed balance with an ideal gas, assuming that every collision sticks with no barrier, on 15 sites a nm². It may react sooner. The adsorbate's atoms vibrate harmonically on a rigid slab, with imaginary modes and those under 50 cm⁻¹ raised to that, which understates the entropy of what is loosely bound.", "°C": [200, 300, 400], "rev-vdW-DF2_zero_point_change_on_adsorbing_eV": 0.01, "free_energy_of_adsorption_at_10_Pa_eV": {"rev-vdW-DF2": [0.86, 1.08, 1.28], "r²SCAN+rVV10": [0.8, 1.02, 1.22], "optB88-vdW": [0.78, 0.99, 1.2]}, "log10_rate_constant_per_s": {"rev-vdW-DF2": [13.1, 13.3, 13.4], "r²SCAN+rVV10": [12.4, 12.8, 13.0], "optB88-vdW": [12.2, 12.6, 12.8], "range": [0.9, 0.7, 0.6]}, "unbound_at_this_structure_or_too_weakly_bound_for_a_rate_in": ["RPBE"]}, "in_rev-vdW-DF2": {"bonded": "no bond to the slab", "bonds_to_the_slab_Å": "none, and the nearest contact is 3.44 Å", "own_bonds_Å": {"Ti1–F2": 1.76, "Ti1–F3": 1.76, "Ti1–F4": 1.76, "Ti1–F5": 1.76}, "bader_charge_e": -0.08, "bader_charges_e": {"Ti1": 2.33, "F2": -0.58, "F3": -0.61, "F4": -0.61, "F5": -0.61}, "work_function_eV": {"clean": 4.68, "with_it": 4.73}, "largest_move_of_a_slab_atom_Å": 0.02, "wavenumbers_cm-1": "9 12 20 30 31 32 177 179 191 208 209 640 757 758 767", "structure_Å": "Ti1 0.00 0.00 3.35; F2 -0.18 -0.02 5.10; F3 1.46 -0.89 2.92; F4 -1.41 -0.77 2.62; F5 0.13 1.67 2.81"}, "run_times": ["a search for a fragment's poses with the learned potential PET-MAD (77 atoms): 399 s on 16 vCPUs (AMD EPYC).", "relaxations with a learned potential, and not DFT (77 atoms): 18 s on one shared H100.", "rev-vdW-DF2 relaxation of a slab, 6 runs (72 to 77 atoms): 25 to 257 s each on 16 vCPUs (AMD EPYC).", "rev-vdW-DF2 single point on a slab, with a search for lower electronic states, 3 runs (72 to 77 atoms): 14 to 272 s each on 16 vCPUs (AMD EPYC).", "r²SCAN+rVV10 single point on a slab, with a search for lower electronic states, 2 runs (72 to 77 atoms): 85 to 126 s each on 16 vCPUs (AMD EPYC).", "optB88-vdW single point on a slab, with a search for lower electronic states, 2 runs (72 to 77 atoms): 27 to 63 s each on 16 vCPUs (AMD EPYC).", "RPBE single point on a slab, with a search for lower electronic states, 2 runs (72 to 77 atoms): 19 to 47 s each on 16 vCPUs (AMD EPYC).", "rev-vdW-DF2 force constants of an adsorbate by finite differences in the DFT code (77 atoms): 415 s on 16 vCPUs (AMD EPYC)."]}